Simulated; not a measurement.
{"formula": "Sr2TeS", "space_group": "R-3m", "property": "effective masses", "method": {"name": "r²SCAN+rVV10 without spin–orbit coupling or phonons, as the bare bands' conductivity masses, averaged over each edge's carriers at 300 K", "program": "The DFT code and BoltzTraP2 26.3.1", "known_error": "In our tests against HSE06 with spin–orbit coupling, r²SCAN's mean masses were 8% off for the electrons of 12 semiconductors and 13% off for the holes of nine, which were mostly too light."}, "notes": ["A carrier's mass is the harmonic mean over directions.", "The distance to the next band is the least at one k-point, among the states within 0.1 eV of the edge.", "Spin–orbit coupling on its heavy atoms can change the masses markedly.", "Spin–orbit coupling splits a degenerate valence top, and can make the holes' density-of-states mass lighter.", "Coordinates of k are in the reciprocal axes of the conventional cell.", "The remaining notes are on the crystal's structure and ground state.", "The gap in r²SCAN+rVV10 is typically 20 to 30% too narrow, by our tests.", "With spin–orbit coupling a gap in r²SCAN+rVV10 is usually too narrow, so it needn't be nearer the real one than the gap without."], "values": {"electron_mass_mₑ": 0.39, "electron_masses_by_direction_mₑ": {"in the ab plane": 0.39, "along c": 0.41}, "electron_density_of_states_mass_mₑ": 0.98, "effective_density_of_conduction_states_at_300_K_per_cm3": 2.4e+19, "conduction_bottom_at": "zone-boundary point k = (0, 0.5, 1)", "distance_to_the_next_conduction_band_eV": 2.3, "hole_mass_mₑ": 0.74, "hole_masses_by_direction_mₑ": {"in the ab plane": 0.61, "along c": 1.3}, "hole_density_of_states_mass_mₑ": 1.2, "effective_density_of_valence_states_at_300_K_per_cm3": 3.4e+19, "valence_top_at": "Γ", "distance_to_the_next_valence_band_eV": 0.0}, "structure": {"cell": {"a": 4.47, "c": 22.08}, "sites": [["Sr", "6c", 0, 0, 0.2421], ["Te", "3a", 0, 0, 0], ["S", "3b", 0, 0, 0.5]], "relaxed_in": "r²SCAN+rVV10", "starting_structure": "a calculated one from the Alexandria database"}, "ground_state": {"method": "r²SCAN+rVV10", "program": "dft", "energy_above_hull_meV_per_atom": 42, "magnetic_order": "none"}, "notes_on_the_results": {"notes": ["Two bands meet at the valence top."]}, "run_times": {"this_property": ["r²SCAN+rVV10 single point with band energies, 4 runs (4 atoms, 75 k-points): from 7 s (bands at 58 k-points) to 14 s (bands at 252 k-points) on 4 vCPUs (AMD EPYC), summing to 46 s.", "r²SCAN+rVV10 single point with band energies, 2 runs (4 atoms, 75 k-points, bands at 320 k-points): 4 to 7 s each on 16 vCPUs (AMD EPYC).", "BoltzTraP2, band interpolation and Boltzmann transport (4 atoms, 4 bands, 735 irreducible k-points): 33 s on 4 vCPUs (Intel Xeon).", "Together these used 8.2 vCPU-minutes."]}}